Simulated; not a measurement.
{"formula": "Ba2MgZn", "space_group": "P4/mmm", "property": "plasma frequency and Fermi velocity", "method": {"name": "r²SCAN", "program": "The DFT code and BoltzTraP2 26.3.1", "known_error": "In our tests on 28 metals, its plasma frequencies missed the measured ones by 13% in the median and were mostly too high, most of all in the magnets Fe and FeSn, at 1.7 and 2.6 times the measured."}, "notes": ["BoltzTraP2 interpolated the bands from 150 irreducible k-points. The sums over the Fermi surface are at 300 K, without spin–orbit coupling. The plasma frequency is Drude's, unscreened. All electrons are taken to have one mean free path λ, which isn't calculated. Correlations that make electrons heavier are left out."], "caution": "The crystal's structure or ground state is in some doubt; see the notes after the results.", "structure": {"cell": {"a": 5.979, "c": 4.238}, "sites": [["Ba", "2e", 0, 0.5, 0.5], ["Mg", "1a", 0, 0, 0], ["Zn", "1c", 0.5, 0.5, 0]], "relaxed_in": "r²SCAN", "starting_structure": "a calculated one from the Alexandria database"}, "values": {"plasma_frequency_eV": 4.09, "rms_fermi_velocity_1e5_m_per_s": 5.72, "resistivity_times_mean_free_path_1e-16_ohm_m2": 17.3, "lowest_plasma_frequency_eV": 3.97, "highest_plasma_frequency_eV": 4.31, "resistivity_times_mean_free_path_along_best_axis_1e-16_ohm_m2": 15.4, "resistivity_times_mean_free_path_along_worst_axis_1e-16_ohm_m2": 18.4}, "ground_state": {"method": "r²SCAN", "program": "dft", "energy_above_hull_meV_per_atom": 66, "magnetic_order": "none"}, "notes_on_the_results": {"notes": ["The plasma frequency is 3.97 eV in the ab plane and 4.31 along c, with a root mean square of 4.09. On their own k-mesh, these sums have 0.74 states per eV and atom at the Fermi level.", "The resistivity times λ is 18.4 × 10⁻¹⁶ Ω m² in the ab plane and 15.4 along c, with a harmonic mean of 17.3.", "The remaining notes are on the crystal's structure and ground state.", "Another structure of this formula, one from Alexandria in space group P4/mmm too but with its atoms arranged differently, lies 30 meV per atom below the crystal."]}, "run_times": {"this_property": ["r²SCAN single point with band energies, 3 runs (4 atoms, 300 k-points): from 31 s (bands at 64 k-points) to 53 s (bands at 320 k-points) on 4 vCPUs (Intel Xeon), summing to 2.0 min.", "BoltzTraP2, band interpolation and Boltzmann transport, 2 runs (4 atoms, 4 bands): 6 s (64 irreducible k-points) and 6 s (150 irreducible k-points) on 4 vCPUs (AMD EPYC).", "Together these used 8.7 vCPU-minutes."]}}